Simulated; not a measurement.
{"material": "amorphous SiO₂/largely crystalline HfO₂ with an oxide layer of 75% Ca and 25% Nb", "family": "dipole layers between amorphous silica and largely crystalline hafnia", "design": {"dopant": "Nb", "codopant": "Ca", "share": 75}, "added_cations_1e14_per_cm2": {"Ca": 5.44, "Nb": 1.81}, "method": "Learned potentials made this structure. NEP89 quenched the two films, and PET-MAD relaxed them, and then, with every mass set to 25 u, melted the middle of the stack at 5000 K, held it at 3200 K for 4.5 ps, cooled it to 1400 K in 9 ps and then to 100 K, and relaxed it. r²SCAN at 500 eV (PAW, Γ point, dipole correction) then relaxed it for up to 12 steps, towards 0.12 eV/Å. Atoms tagged 0 stayed where the potentials put them, and those tagged 2 moved as one body. The undoped stacks' and crystalline oxides' values were calculated beforehand in the DFT code, with the same PAW files. A threshold shift is the vacuum step of a blank, which is the same stack with a layer of HfO₂, less this stack's.", "check_against_measurements": "This method missed its check: for six elements, differences between mean shifts were 0.32 V off, where 0.25 was allowed and predicting no change gives 0.44. That supports a large change's direction, and not its size. The other quantities are unchecked. No measured shift was compared for Ca. No measured shift was compared for Nb.", "limits": "There is no silicon channel, gate metal or fixed charge, and the layer was put at the interface by hand. The potentials have no explicit long-range electrostatics. PET-MAD's energies favour large dipoles more than r²SCAN's do, so it probably exaggerates differences between layers. The slab's free faces can set its gap. The melt's height is fixed by an assumed volume for each oxide, which the added thickness mostly repeats.", "note": "This is one small glass. Its step scatters from glass to glass by 0.6 to 1.2 V, depending on the layer, so only the mean of many is a prediction. A state's shares are as the DFT code divides it among the atoms, and another division would give other shares.", "zero_of_the_shifts": "The blank only adds HfO₂ to HfO₂, which should shift nothing, yet its vacuum step lies 0.26 ± 0.05 V from that of the stack with no layer, for an unknown cause. So the zero of these shifts is unsure by about that much, and those from the blank were mostly more negative than the measured ones.", "threshold_shift_of_all_cells_V": {"mean": -0.777, "standard_error": 0.077, "cells": 128, "mean_from_the_stack_with_no_layer": -0.513}, "r2SCAN": {"vacuum_step_hafnia_less_silica_eV": -0.323, "slab_gap_eV": 3.9, "highest_filled_state_shares": {"O": 0.95, "Si": 0.0, "Hf": 0.05, "Ca": 0.0, "Nb": 0.0}, "lowest_empty_state_shares": {"O": 0.32, "Si": 0.01, "Hf": 0.05, "Ca": 0.02, "Nb": 0.59}, "threshold_shift_V": -1.197, "largest_force_left_eV_per_angstrom": 0.113, "dopants": {"Ca": {"effective_coordination_number": 5.29, "oxygen_bond_angstrom": 2.369, "share_of_its_oxygens_on_Si": 0.5, "share_of_its_oxygens_on_Hf": 0.54}, "Nb": {"effective_coordination_number": 4.58, "oxygen_bond_angstrom": 1.929, "share_of_its_oxygens_on_Si": 0.27, "share_of_its_oxygens_on_Hf": 0.55}}, "Si_O_Si_bridges": 41, "oxygens_on_one_Si": 14, "O_O_bonds": 0}, "structure_from_the_learned_potentials": {"cell_angstrom": [10.5, 10.5, 29.0], "elements": "O Si O Si O O O Si O O Si Si O O Si Si O Si O Si O O O O O O Si O O Si Si O Si O O O O O O O O O Si O Si Si Si Si O O O O O O O O Si Si O O O O Si Si O O Si O O O O Si O O Hf O Hf O O O O O O O Hf Hf O Hf O O O O O O O O O O O Hf O Hf O O O Hf Hf O Hf O Hf O O O O Hf O O O O O Hf Hf Hf O Hf O Hf O O O O O Hf Hf O Hf Hf Hf O Hf O Hf O O Ca O O O O O Ca Ca Ca Nb Ca O O Nb O Ca O O", "tags": "1001101011100111000101100011100111001000000110010111100010001011001111101211211111111112221221112222222121112221222121212221111122212112222111221111111111111111111", "positions_angstrom": [[6.448, 3.618, 14.176], [8.084, 5.656, 6.648], [2.458, 1.23, 7.844], [2.997, 1.611, 11.12], [4.054, 6.197, 10.0], [4.621, 7.228, 5.553], [2.473, 2.66, 9.958], [8.967, 0.831, 7.233], [2.02, 7.478, 15.415], [6.011, 8.533, 10.702], [4.343, 5.574, 11.474], [7.81, 8.662, 6.85], [7.625, 8.585, 8.483], [8.633, 6.886, 10.92], [2.622, 8.616, 16.395], [6.782, 9.373, 9.608], [8.011, 5.58, 8.277], [2.859, 3.557, 5.815], [8.404, 7.239, 6.321], [8.601, 7.185, 12.576], [5.014, 1.647, 7.291], [9.485, 1.941, 10.646], [9.394, 3.315, 12.812], [6.356, 9.006, 6.218], [0.539, 3.223, 8.013], [4.599, 8.04, 8.017], [5.715, 2.737, 10.979], [9.019, 4.444, 10.367], [1.633, 9.651, 13.724], [5.016, 5.669, 5.967], [3.93, 6.607, 8.443], [7.88, 10.373, 10.306], [1.24, 7.397, 9.275], [3.112, 5.483, 12.498], [9.648, 1.973, 6.284], [4.716, 5.544, 7.545], [2.485, 2.078, 12.557], [10.43, 6.488, 9.001], [6.643, 5.344, 5.883], [5.637, 10.237, 8.806], [2.336, 6.854, 8.201], [2.965, 3.714, 7.427], [6.07, 1.26, 8.438], [7.185, 2.793, 11.617], [5.802, 8.096, 12.252], [10.417, 3.417, 6.494], [4.815, 8.59, 6.487], [9.391, 0.442, 10.091], [9.85, 0.458, 8.527], [2.53, 0.052, 10.809], [5.586, 1.26, 15.424], [4.646, 1.541, 11.354], [1.699, 7.841, 10.932], [3.967, 4.629, 5.22], [7.546, 1.38, 7.791], [0.984, 8.976, 9.092], [6.237, 2.772, 15.548], [3.644, 0.997, 6.702], [3.87, 9.921, 6.272], [9.304, 4.615, 6.263], [4.933, 4.082, 11.322], [1.226, 3.705, 5.512], [8.984, 5.888, 9.622], [8.741, 3.184, 11.349], [8.76, 9.914, 6.445], [3.258, 1.998, 5.456], [1.342, 9.476, 10.585], [7.292, 8.131, 12.942], [5.982, 2.509, 9.426], [9.925, 7.983, 13.121], [10.443, 10.146, 11.073], [2.073, 2.758, 8.379], [8.536, 2.227, 20.086], [3.21, 9.089, 21.958], [8.621, 3.811, 17.759], [8.402, 7.683, 20.129], [1.458, 7.975, 22.243], [4.699, 0.656, 18.544], [7.132, 10.48, 18.319], [10.135, 7.584, 18.166], [7.819, 2.711, 15.999], [2.499, 5.685, 18.26], [4.92, 2.584, 20.207], [4.687, 6.275, 16.224], [3.209, 1.751, 19.494], [3.33, 6.879, 19.569], [9.756, 10.116, 18.782], [10.209, 0.062, 23.346], [8.457, 4.159, 23.772], [4.956, 4.159, 23.78], [2.131, 1.91, 15.177], [8.46, 1.353, 23.721], [1.46, 9.413, 23.77], [2.887, 2.914, 17.932], [9.382, 8.24, 15.912], [4.912, 5.522, 18.941], [10.208, 9.089, 21.957], [8.457, 9.411, 23.772], [4.958, 6.602, 23.722], [3.21, 5.309, 23.348], [10.205, 1.312, 21.762], [3.21, 0.058, 23.349], [1.455, 6.603, 23.715], [6.944, 9.166, 16.163], [1.454, 1.355, 23.719], [10.35, 1.438, 19.589], [9.88, 6.258, 19.643], [2.434, 4.608, 15.901], [6.708, 0.06, 23.348], [3.211, 3.839, 21.957], [8.457, 2.724, 22.246], [5.038, 7.815, 20.135], [6.704, 3.84, 21.959], [3.21, 1.312, 21.766], [4.959, 9.41, 23.776], [8.518, 4.119, 14.529], [6.703, 6.563, 21.766], [9.657, 0.214, 14.484], [6.706, 9.091, 21.956], [1.399, 2.634, 20.183], [10.208, 6.561, 21.762], [8.457, 7.975, 22.246], [6.707, 5.308, 23.35], [1.002, 9.095, 18.635], [2.903, 8.272, 18.0], [8.344, 8.875, 17.685], [1.732, 0.265, 19.401], [1.363, 2.99, 16.577], [1.461, 4.161, 23.772], [3.21, 6.562, 21.765], [4.962, 1.353, 23.724], [8.163, 5.142, 19.43], [8.46, 6.6, 23.716], [5.561, 10.362, 16.86], [6.628, 6.506, 19.608], [10.209, 3.837, 21.957], [4.958, 7.972, 22.247], [1.46, 2.723, 22.245], [10.209, 5.309, 23.345], [1.427, 7.668, 20.11], [6.578, 1.582, 19.509], [10.2, 2.333, 17.776], [4.957, 2.722, 22.249], [6.707, 1.314, 21.764], [5.471, 6.496, 12.186], [3.423, 3.773, 14.015], [4.626, 8.858, 13.013], [7.101, 7.336, 17.895], [8.356, 5.242, 16.277], [8.4, 5.89, 13.528], [1.259, 9.553, 16.606], [3.589, 0.285, 14.036], [2.649, 7.602, 13.202], [6.863, 6.955, 15.588], [3.957, 4.946, 17.184], [0.474, 1.792, 13.579], [10.371, 4.895, 18.25], [3.924, 9.474, 15.937], [10.489, 9.171, 14.622], [10.375, 3.741, 15.315], [0.286, 6.12, 16.381], [6.855, 3.019, 18.297], [5.069, 3.585, 16.33]]}, "structure_after_r2SCAN": {"cell_angstrom": [10.5, 10.5, 29.0], "elements": "O Si O Si O O O Si O O Si Si O O Si Si O Si O Si O O O O O O Si O O Si Si O Si O O O O O O O O O Si O Si Si Si Si O O O O O O O O Si Si O O O O Si Si O O Si O O O O Si O O Hf O Hf O O O O O O O Hf Hf O Hf O O O O O O O O O O O Hf O Hf O O O Hf Hf O Hf O Hf O O O O Hf O O O O O Hf Hf Hf O Hf O Hf O O O O O Hf Hf O Hf Hf Hf O Hf O Hf O O Ca O O O O O Ca Ca Ca Nb Ca O O Nb O Ca O O", "tags": "1001101011100111000101100011100111001000000110010111100010001011001111101211211111111112221221112222222121112221222121212221111122212112222111221111111111111111111", "positions_angstrom": [[5.828, 3.336, 13.902], [8.084, 5.656, 6.648], [2.458, 1.23, 7.844], [2.982, 1.597, 11.094], [4.056, 6.248, 9.988], [4.621, 7.228, 5.553], [2.465, 2.669, 9.95], [8.967, 0.831, 7.233], [1.61, 7.165, 15.157], [5.927, 8.482, 10.642], [4.262, 5.549, 11.427], [7.81, 8.662, 6.85], [7.625, 8.585, 8.483], [8.433, 6.799, 10.813], [2.205, 8.275, 16.164], [6.756, 9.344, 9.606], [8.011, 5.58, 8.277], [2.859, 3.557, 5.815], [8.404, 7.239, 6.321], [8.33, 6.977, 12.477], [5.014, 1.647, 7.291], [9.496, 1.878, 10.669], [9.423, 3.294, 12.773], [6.356, 9.006, 6.218], [0.539, 3.223, 8.013], [4.599, 8.04, 8.017], [5.742, 2.781, 10.995], [9.118, 4.398, 10.292], [1.344, 9.381, 13.398], [5.016, 5.669, 5.967], [3.93, 6.607, 8.443], [7.866, 10.329, 10.317], [1.237, 7.396, 9.263], [2.957, 5.292, 12.295], [9.648, 1.973, 6.284], [4.716, 5.544, 7.545], [2.367, 1.966, 12.515], [10.43, 6.488, 9.001], [6.643, 5.344, 5.883], [5.637, 10.237, 8.806], [2.336, 6.854, 8.201], [2.965, 3.714, 7.427], [6.07, 1.26, 8.438], [7.23, 2.828, 11.632], [5.64, 8.155, 12.208], [10.417, 3.417, 6.494], [4.815, 8.59, 6.487], [9.373, 0.391, 10.078], [9.85, 0.458, 8.527], [2.538, 0.037, 10.747], [5.134, 0.884, 15.117], [4.613, 1.646, 11.356], [1.703, 7.789, 10.9], [3.967, 4.629, 5.22], [7.546, 1.38, 7.791], [0.984, 8.976, 9.092], [5.725, 2.411, 15.249], [3.644, 0.997, 6.702], [3.87, 9.921, 6.272], [9.304, 4.615, 6.263], [5.094, 4.214, 11.168], [1.226, 3.705, 5.512], [8.984, 5.859, 9.59], [8.794, 3.187, 11.304], [8.76, 9.914, 6.445], [3.258, 1.998, 5.456], [1.354, 9.432, 10.616], [7.142, 8.064, 12.847], [6.031, 2.478, 9.453], [9.731, 7.575, 13.02], [10.437, 10.118, 11.063], [2.073, 2.758, 8.379], [7.993, 1.827, 19.787], [2.67, 8.682, 21.632], [8.15, 3.442, 17.358], [7.844, 7.286, 19.789], [0.918, 7.567, 21.917], [4.166, 0.268, 18.203], [6.62, 10.055, 18.05], [9.619, 7.171, 17.86], [7.333, 2.325, 15.575], [1.924, 5.361, 17.897], [4.397, 2.194, 19.868], [4.103, 5.739, 15.791], [2.688, 1.341, 19.182], [2.791, 6.479, 19.27], [9.245, 9.702, 18.481], [9.668, -0.346, 23.02], [7.917, 3.752, 23.446], [4.416, 3.751, 23.453], [1.444, 1.419, 14.987], [7.92, 0.946, 23.395], [0.92, 9.006, 23.444], [2.359, 2.575, 17.649], [8.992, 8.044, 15.656], [4.35, 5.117, 18.597], [9.667, 8.682, 21.631], [7.917, 9.004, 23.446], [4.417, 6.194, 23.396], [2.669, 4.902, 23.022], [9.665, 0.904, 21.435], [2.67, -0.349, 23.023], [0.915, 6.196, 23.389], [6.477, 8.776, 15.848], [0.914, 0.947, 23.392], [9.808, 1.025, 19.295], [9.322, 5.854, 19.333], [1.871, 4.185, 15.608], [6.168, -0.348, 23.022], [2.67, 3.432, 21.631], [7.916, 2.316, 21.92], [4.494, 7.405, 19.809], [6.164, 3.433, 21.632], [2.67, 0.905, 21.44], [4.418, 9.003, 23.449], [8.009, 3.84, 14.265], [6.162, 6.156, 21.44], [9.338, -0.115, 14.12], [6.165, 8.683, 21.63], [0.863, 2.229, 19.854], [9.668, 6.154, 21.436], [7.916, 7.567, 21.92], [6.166, 4.901, 23.024], [0.478, 8.698, 18.34], [2.434, 7.91, 17.748], [7.84, 8.474, 17.386], [1.207, -0.142, 19.104], [0.78, 2.581, 16.33], [0.921, 3.754, 23.446], [2.669, 6.155, 21.438], [4.421, 0.946, 23.398], [7.602, 4.752, 19.042], [7.919, 6.193, 23.39], [5.136, 9.997, 16.565], [6.092, 6.116, 19.27], [9.669, 3.43, 21.631], [4.418, 7.565, 21.921], [0.92, 2.316, 21.918], [9.669, 4.902, 23.019], [0.894, 7.275, 19.794], [6.064, 1.2, 19.185], [9.656, 1.894, 17.494], [4.417, 2.315, 21.923], [6.166, 0.907, 21.438], [5.142, 6.589, 12.313], [3.242, 3.708, 13.866], [4.47, 8.983, 12.878], [6.527, 6.964, 17.57], [7.633, 4.901, 15.961], [7.9, 5.626, 13.253], [0.858, 9.236, 16.328], [3.176, 0.135, 13.926], [2.587, 7.438, 13.114], [6.229, 6.57, 15.29], [3.385, 4.499, 16.918], [0.206, 1.339, 13.114], [9.863, 4.489, 17.991], [3.516, 9.073, 15.668], [10.199, 8.888, 14.436], [9.699, 3.556, 15.394], [0.001, 5.722, 16.158], [6.4, 2.536, 17.874], [4.515, 3.131, 16.062]]}, "run_times": ["melt and quench of 2 cells with the learned potential PET-MAD, 64 runs (163 atoms): 3,437 to 7,328 s each on 4 vCPUs (AMD EPYC).", "r²SCAN relaxation, 128 runs (163 atoms): 124 to 927 s each on 16 vCPUs (AMD EPYC, Intel Xeon).", "HSE06 single point, 4 runs (163 atoms): 582 to 1,084 s each on 16 vCPUs (AMD EPYC, Intel Xeon)."]}